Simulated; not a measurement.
{"material": "A free film of monoclinic (P2₁/c) ZrO2 with (111) faces, 2 layers of cations thick, at its crystal's own lattice, with 4 × (O replaced by 2 F) on each face of the cell", "series": ["A free film of monoclinic (P2₁/c) ZrO2 with (111) faces, 2 layers of cations thick, at its crystal's own lattice, with both faces ended alike. What changes is the ending.", "A free film of monoclinic (P2₁/c) ZrO2 with (111) faces, at its crystal's own lattice, with 4 × (O replaced by 2 F) on each face of the cell. What changes is the thickness.", "A free film of a compound in the phase monoclinic (P2₁/c) with (111) faces, 2 layers of cations thick, at its crystal's own lattice, with 4 × (O replaced by 2 F) on each face of the cell. What changes is the compound.", "A free film of ZrO2 with faces that come from the fluorite cube's {111}, 2 layers of cations thick, at its crystal's own lattice, with 4 × (O replaced by 2 F) on each face of the cell. What changes is the phase and its face."], "method": "Plane-wave PAW DFT in VASP 6.6.1, with static nuclei and a 600 eV cutoff, on a neutral periodic film of Zr8F16O8 with 14 Å of vacuum and a dipole correction. It was cut from the crystal's r²SCAN+rVV10 structure (indexed on a cell of 5.130, 5.234 and 5.291 Å at 90.0°, 99.1° and 90.0°), with a face of 7.328 × 7.442 Å at 115.0°. Energies are on a 1×2 k-mesh that is shifted off Γ. Levels are on a 2×2 one with Γ, which can miss a band's edge, and so are HSE06's energies, as differences from r²SCAN+rVV10's. One-shot HSE06 is HSE06's energy and levels on r²SCAN+rVV10's orbitals, without self-consistency. There is no vibrational energy, substrate or electrode. The learned potential PET-MAD, with an electrostatic term of ours, relaxed 699 arrangements of a face on 1 cut of the crystal, with the inside held, and then 34 whole films. It also relaxed 4 starts made from the forms that like films take at another thickness or strain, in a smaller cell or in a like compound. With steps from PET-MAD, r²SCAN+rVV10 relaxed 5 structures, and this is the lowest that keeps the phase. The others ended +0.06, +0.06, -0.31 and -0.84 eV from it. No larger cell was searched, and no other phase unless this film or a like one fell into it. Every atom was free, with no symmetry. The other functionals' values are single points on that structure and on its crystal's. By our own marks, a film keeps its phase if at most a twentieth of its middle layers' bonds break, as few are new, and as vectors they lie within 0.42 Å of the crystal's on average. A bond that moves by over 1.2 Å counts as broken.", "known_errors": ["We have no measured energy for this sort of ending.", "The crystals' ionisation energies in HSE06, one-shot or self-consistent, against 9 from photoemission on oxides and GaN: 7% off on average (our mark is 10%), and 3 are too large in size; the changes between them are 71% off (mark 50%), and 24 of 27 go the right way. This missed our marks.", "A search with twice the effort, from another seed, found a lower form, by over 0.02 J/m², in 3 of 34 films with an ending or moved ions that keep their phase. The largest gain was 0.09 J/m², or 8% of their mean surface energy.", "The records give the forms so found, but a film with no such start may have missed as much.", "In PBEsol, Quantum ESPRESSO's energies for each area differ from VASP's by 1.1% on average, in 82 of our bare films.", "On average over the 319 of our bare ZrO2 films that had both, one-shot HSE06 differs from self-consistent HSE06 by 0.2% in the energy for each area, +0.05 eV (+0.6%) in the ionisation energy and +0.12 eV (+2.4%) in the gap."], "doubts": ["Some of these results are doubtful; see the notes after them."], "thickness_at_the_crystal's_density_nm": 0.57, "r²SCAN+rVV10_phase": "Of the 28 bonds that its middle has as cut, it has broken 0, and it has made 0 new. As vectors they lie 0.20 Å from the crystal's. The coordination there is 6.2. So it keeps its phase. It is only metastable, as another film that was found lies 0.84 eV a cell (105 meV per cation) lower in r²SCAN+rVV10, at the same lattice. Of the 19 bonds that that one's middle has as cut, it has broken 1, and it has made 0 new. As vectors they lie 0.34 Å from the crystal's. The coordination there is 6.1. So it narrowly fails our marks, and is counted as having left its phase, though it may only be a distorted form of that.", "energies": {"about": "The film's energy over that of its crystal and the gases, for the area of its two faces, so it's their mean. The cell takes up 16 HF and gives off 8 H2O, as free molecules at 0 K.", "surface_energy_J_per_m2": {"r²SCAN+rVV10": -0.819, "r²SCAN": -0.92, "PBEsol": -0.715, "LDA": -0.872, "one-shot HSE06": -0.736, "HSE06": -0.743}, "the_compound's_usual_phase": "monoclinic (P2₁/c)", "the_film's_energy_over_that_phase's_crystal_and_the_gases_meV_per_cation": {"r²SCAN+rVV10": -631.1, "r²SCAN": -709.6, "PBEsol": -551.1, "LDA": -672.3, "one-shot HSE06": -567.6, "HSE06": -573.2}, "coverage": "8.09 × (O replaced by 2 F) per nm²", "energy_of_the_change_from_the_bare_film_eV": {"for": "each (O replaced by 2 F)", "r²SCAN+rVV10": -1.803, "r²SCAN": -1.722, "PBEsol": -1.52, "LDA": -1.824, "one-shot HSE06": -1.509, "HSE06": -1.515, "methods_agree_on_the_sign": "yes"}}, "r²SCAN+rVV10_stress": {"about": "The film's stress beyond its crystal's, as the mean of its two faces. It's positive where a face would shrink, and x is along the cell's first axis.", "surface_stress_N_per_m": {"xx": -1.52, "yy": 0.42, "xy": 0.84}}, "levels_eV": {"the_top's_vacuum_over_the_bottom's": {"r²SCAN+rVV10": 0.0, "r²SCAN": 0.0, "PBEsol": 0.0, "LDA": 0.0, "HSE06": 0.0}, "about_the_edges": "Against the vacuum beside each face. The film's own edges are its last filled and first empty levels, wherever in the film they lie. The crystal's edges are those of the bulk, placed by the mean potential at the middle layers' cations, so they leave out surface states and confinement.", "the_film's_own_edges": {"r²SCAN+rVV10": {"top": {"ionisation_energy": 10.16, "electron_affinity": 5.27}, "bottom": {"ionisation_energy": 10.16, "electron_affinity": 5.27}, "gap": 4.89}, "one-shot HSE06": {"top": {"ionisation_energy": 10.96, "electron_affinity": 4.72}, "bottom": {"ionisation_energy": 10.96, "electron_affinity": 4.72}, "gap": 6.24}, "HSE06": {"top": {"ionisation_energy": 11.09, "electron_affinity": 4.95}, "bottom": {"ionisation_energy": 11.09, "electron_affinity": 4.95}, "gap": 6.14}}, "the_crystal's_edges": {"r²SCAN+rVV10": {"top": {"ionisation_energy": 10.02, "electron_affinity": 5.87}, "bottom": {"ionisation_energy": 10.02, "electron_affinity": 5.87}, "gap": 4.15}, "one-shot HSE06": {"top": {"ionisation_energy": 10.75, "electron_affinity": 5.44}, "bottom": {"ionisation_energy": 10.75, "electron_affinity": 5.44}, "gap": 5.31}, "HSE06": {"top": {"ionisation_energy": 10.89, "electron_affinity": 5.68}, "bottom": {"ionisation_energy": 10.89, "electron_affinity": 5.68}, "gap": 5.22}}, "change_in_the_crystal's_ionisation_energy_from_the_bare_film_as_the_faces'_mean": {"r²SCAN+rVV10": 2.83, "one-shot HSE06": 2.82, "HSE06": 2.99, "methods_agree_on_the_sign": "yes"}}, "r²SCAN+rVV10_structure": {"about": "Coordinations are Hoppe's effective ones, with their weighted bond lengths. An anion's charge is Bader's, with its hydrogens'. A face's anions are those down to 1.2 Å under its outer layer of cations.", "space_group_within_0.05_A": "P-1", "its_cut_leaves_two_like_faces": true, "the_crystal": {"coordination": 6.7, "bond_A": 2.143, "bader_charge_e": 2.67, "anions": ["4 O on 3 cations at 2.10 Å, -1.31 e", "4 O on 4 cations at 2.21 Å, -1.36 e"]}, "layers_of_cations_from_the_top": {"coordination": [6.2, 6.2], "bond_A": [2.09, 2.091], "bader_charge_e": [2.75, 2.75]}, "spacings_between_them_A": [2.85], "their_changes_from_the_crystal's_percent": [0.4], "each_face's_anions_and_any_foreign_ones_inside": {"top": ["4 F on 1 cation at 1.92 Å, -0.67 e", "2 F on 2 cations at 2.10 Å, -0.74 e", "2 F on 3 cations at 2.21 Å, -0.78 e", "1 O on 3 cations at 2.09 Å, -1.29 e", "2 O on 4 cations at 2.23 Å, -1.35 e"], "bottom": ["4 F on 1 cation at 1.92 Å, -0.67 e", "2 F on 2 cations at 2.10 Å, -0.74 e", "2 F on 3 cations at 2.21 Å, -0.78 e", "1 O on 3 cations at 2.09 Å, -1.29 e", "2 O on 4 cations at 2.23 Å, -1.35 e"]}, "cell_A": [[7.328, 0.0, 0.0], [-3.15, 6.743, 0.0], [0.0, 0.0, 20.8]], "fractional_positions": {"F": "0.9240 0.0109 0.6624; 0.3110 0.8343 0.6544; 0.8393 0.4721 0.6482; 0.4084 0.2387 0.6256; 0.1076 0.3459 0.6085; 0.5966 0.7085 0.6082; 0.6555 0.0888 0.5940; 0.0211 0.8085 0.5835; 0.6318 0.3146 0.4165; 0.9973 0.0340 0.4060; 0.0562 0.4143 0.3919; 0.5452 0.7772 0.3915; 0.2444 0.8842 0.3744; 0.8134 0.6509 0.3517; 0.3417 0.2887 0.3456; 0.7287 0.1122 0.3376", "Zr": "0.3546 0.9690 0.5744; 0.9072 0.0286 0.5720; 0.4075 0.4634 0.5649; 0.9366 0.4972 0.5627; 0.7163 0.6260 0.4373; 0.2454 0.6596 0.4350; 0.7457 0.0945 0.4280; 0.2983 0.1541 0.4256", "O": "0.2665 0.6588 0.5387; 0.6618 0.4604 0.5302; 0.2065 0.1288 0.5267; 0.9068 0.2561 0.5064; 0.7460 0.8669 0.4936; 0.4464 0.9944 0.4733; 0.9910 0.6626 0.4698; 0.3864 0.4643 0.4612"}}, "notes_on_the_results": {"doubts": ["Any faces with which it leaves its phase are passed over, so its faces needn't be those that it has at other thicknesses.", "No barrier towards the lower film was calculated, so this one may only rest on a shoulder on the way there."]}, "run_times": ["a crystal's r²SCAN+rVV10 relaxation in VASP, with steps from PET-MAD, 10 runs (12 to 24 atoms): 274 to 1,537 s each on 16 vCPUs (AMD EPYC, Intel Xeon).", "a search of the faces with the learned potential PET-MAD, 5 runs (24 to 32 atoms): 115 to 249 s each on 16 vCPUs (AMD EPYC, Intel Xeon).", "a film's r²SCAN+rVV10 relaxation in VASP, with steps from PET-MAD, 6 runs (24 to 32 atoms): 234 to 691 s each on 16 vCPUs (AMD EPYC).", "relaxations with the learned potential PET-MAD, 3 runs (32 atoms): 26 to 34 s each on 8 vCPUs (AMD EPYC, Intel Xeon).", "a film's single points in VASP, in r²SCAN+rVV10, r²SCAN, PBEsol and the LDA, with Bader's charges by critic2, 2 runs (24 to 32 atoms): 423 to 516 s each on 16 vCPUs (AMD EPYC).", "a film's one-shot HSE06 single point in VASP, after one in r²SCAN+rVV10, 2 runs (24 to 32 atoms): 272 to 1,400 s each on 16 vCPUs (AMD EPYC).", "a film's HSE06 single point in VASP, after one in r²SCAN+rVV10 (32 atoms): 1,624 s on 32 vCPUs (Intel Xeon).", "a crystal's single points in VASP, in r²SCAN+rVV10, r²SCAN, PBEsol and the LDA, with Bader's charges by critic2 (12 atoms): 274 s on 8 vCPUs (AMD EPYC).", "a crystal's one-shot HSE06 single point in VASP, after one in r²SCAN+rVV10, 2 runs (12 atoms): 165 to 197 s each on 8 vCPUs (AMD EPYC, Intel Xeon).", "a crystal's HSE06 single point in VASP, after one in r²SCAN+rVV10, 2 runs (12 atoms): 995 to 1,148 s each on 32 vCPUs (AMD EPYC, Intel Xeon).", "a crystal's single points in VASP, in r²SCAN+rVV10, r²SCAN, PBEsol and the LDA, with Bader's charges by critic2 (12 atoms): 179 s on 16 vCPUs (AMD EPYC).", "a film's HSE06 single point in VASP, after one in r²SCAN+rVV10 (24 atoms): 1,768 s on 16 vCPUs (AMD EPYC).", "a crystal's r²SCAN+rVV10 relaxation in VASP, with steps from PET-MAD, 2 runs (12 atoms): 330 to 446 s each on 8 vCPUs (Intel Xeon).", "a molecule's r²SCAN+rVV10 relaxation in VASP, and its single points in the other functionals, 2 runs (2 to 3 atoms): 457 to 496 s each on 16 vCPUs (AMD EPYC)."]}